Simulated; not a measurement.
{"formula": "C9H12N2O4", "space_group": "Cc", "property": "spin–orbit splittings at the band edges", "method": {"name": "r²SCAN with spin–orbit coupling", "program": "dft", "known_error": "In our tests on 11 semiconductors with no atom heavier than tellurium, r²SCAN's split-off energies were typically 5% under the measured ones (in Carrier and Wei, arXiv:cond-mat/0403409), while its gaps are usually too narrow, and its spin splittings have had only one test against measurement (Sakano et al., arXiv:1205.3005)."}, "notes": ["The bands, and so the gap, were made self-consistent with spin–orbit coupling, with no atom moved.", "Coordinates of k are in the reciprocal axes of the conventional cell.", "The remaining notes are on the crystal's structure and ground state.", "In a crystal of molecules, the gap in r²SCAN+rVV10 was typically 35 to 45% narrower than by G₀W₀ in our tests."], "caution": "The crystal's structure or ground state is in some doubt; see the notes after the results.", "values": {"r²SCAN_gap_without_the_coupling_eV": 4.88, "r²SCAN_gap_with_the_coupling_eV": 4.87, "valence_top_at": "near k = (0, 0.17, 0)", "conduction_bottom_at": "zone-boundary point k = (1, 0, 0)", "valence_spin_splitting_meV": 0, "valence_spin_splitting_coefficient_α_eV_Å": "under 0.05", "conduction_spin_splitting_meV": 0, "conduction_spin_splitting_coefficient_α_eV_Å": "under 0.05"}, "structure": {"cell": {"a": 14.014, "b": 8.968, "c": 9.956, "beta": 127.9}, "sites": [["C", "4a", -0.0044, 0.0141, 0.0172], ["C", "4a", 0, 0.2282, 0.5], ["C", "4a", 0.0394, 0.3081, 0.6615], ["C", "4a", 0.0846, 0.098, 0.5302], ["C", "4a", 0.1864, 0.327, 0.2207], ["C", "4a", 0.2506, 0.2592, 0.3755], ["C", "4a", 0.2977, 0.1519, 0.2235], ["C", "4a", 0.3999, 0.3891, 0.9448], ["C", "4a", 0.4718, 0.1635, 0.8653], ["H", "4a", 0.0262, 0.053, 0.1417], ["H", "4a", 0.035, 0.4906, 0.308], ["H", "4a", 0.0898, 0.0867, 0.4256], ["H", "4a", 0.1219, 0.4168, 0.1684], ["H", "4a", 0.1753, 0.1056, 0.65], ["H", "4a", 0.1764, 0.2745, -0.0003], ["H", "4a", 0.2543, 0.2782, 0.4851], ["H", "4a", 0.3361, 0.0769, 0.1835], ["H", "4a", 0.3334, 0.3911, 0.8065], ["H", "4a", 0.376, 0.0767, 0.4708], ["H", "4a", 0.3524, 0.3762, -0.001], ["H", "4a", 0.4715, 0.3897, 0.4348], ["O", "4a", 0.0617, 0.4286, 0.4137], ["O", "4a", 0.1147, 0.2469, 0.8014], ["O", "4a", 0.376, 0.1622, 0.7214], ["O", "4a", 0.4871, 0.0677, 0.1412], ["N", "4a", 0.2177, 0.2589, 0.1294], ["N", "4a", 0.3192, 0.1502, 0.374]], "relaxed_in": "r²SCAN+rVV10", "starting_structure": "a measured one from the Crystallography Open Database"}, "ground_state": {"method": "r²SCAN+rVV10", "program": "dft", "energy_above_hull_meV_per_atom": 191, "magnetic_order": "none"}, "notes_on_the_results": {"notes": ["Without the coupling, neither edge is a threefold level that lies clear of the other bands, so no split-off energy is given.", "Spins at the valence edge: the band's two branches lie within 1 meV of each other. Near Γ they have no splitting that is linear in k, or one with a coefficient under 0.05 eV Å.", "Spins at the conduction edge: the band's two branches lie within 1 meV of each other. Near the zone-boundary point k = (1, 0, 0) they have no splitting that is linear in k, or one with a coefficient under 0.05 eV Å.", "The remaining notes are on the crystal's structure and ground state.", "Its volume ends 7% smaller and its cell's a ends 6% shorter than in the measured structure from which it began. The calculation leaves out thermal and zero-point expansion."]}, "run_times": {"this_property": ["r²SCAN single point, 2 runs (54 atoms): 13 s (24 k-points) and 23 s (84 k-points) on 16 vCPUs (Intel Xeon).", "r²SCAN single point with band energies, 2 runs (54 atoms, 24 k-points): 16 s (bands at 10 k-points) and 43 s (bands at 64 k-points) on 16 vCPUs (Intel Xeon).", "r²SCAN+SOC single point with band energies (54 atoms, 24 k-points, with a search for the band edges over many further k-points): 2.6 min on 16 vCPUs (Intel Xeon).", "Together these used 67 vCPU-minutes."]}}